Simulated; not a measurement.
{"formula": "LiSO3F", "space_group": "C2/m", "property": "large polarons", "method": {"name": "r²SCAN+rVV10, by Fröhlich's model and Feynman's solution of it, from the band masses, the Born charges and the vibrations at Γ, with the response to a field in r²SCAN", "program": "dft", "known_error": "In our tests on six simple semiconductors and halides, the electrons' coupling lay within 20% of the value that follows from measurements in five (listed by Devreese, arXiv:cond-mat/0004497) and was half of it in CuCl (whose measured phonon we took from memory), and holes, edges of d or f bands and compounds of Pb, Bi or Po weren't tested."}, "notes": ["Masses are in electron masses, at the polar phonons' energy from each band edge, and α is the Fröhlich coupling. The model leaves out short-range forces, which can trap a carrier whatever its α.", "The remaining notes are on the crystal's structure and ground state.", "The gap in r²SCAN+rVV10 is typically 20 to 30% too narrow, by our tests."], "caution": "Some of these results are doubtful; see the notes after them.", "structure": {"cell": {"a": 8.436, "b": 7.458, "c": 4.649, "beta": 92.42}, "sites": [["Li", "4g", 0, 0.1929, 0], ["S", "4i", 0.2915, 0, 0.2948], ["O", "4i", 0.1248, 0, 0.1994], ["O", "8j", 0.1267, 0.3361, 0.7642], ["F", "4i", 0.2839, 0, 0.6321]], "relaxed_in": "r²SCAN+rVV10", "starting_structure": "a measured one from the Crystallography Open Database"}, "values": {"electron_frohlich_coupling": 2.54, "electron_polaron_binding_meV": 189, "electron_polaron_mass_m_e": 1.1, "hole_frohlich_coupling": 8.77, "hole_polaron_binding_meV": null, "hole_polaron_mass_m_e": null, "mean_longitudinal_polar_phonon_meV": 72}, "ground_state": {"method": "r²SCAN+rVV10", "program": "dft", "energy_above_hull_meV_per_atom": 0, "magnetic_order": "none"}, "notes_on_the_results": {"notes": ["ε∞ is 2.12 and ε₀ is 4.00, and 1/ε∞ − 1/ε₀, as a mean over directions, is 0.221. The longitudinal polar modes that screen most lie between 43 and 169 meV. One mean stands for them only roughly.", "Electrons, at Γ: the conductivity mass is 0.64, and α uses ⟨√m⟩² = 0.64. Summed over the polar modes, α is 2.54, and with a mean phonon of 72 meV the length √(ħ/2mω) is 9.1 Å. The polaron is bound by 189 meV, and its mass is 1.1.", "Holes, at Γ: the conductivity mass is 7.4, and α uses ⟨√m⟩² = 7.7. Summed over the polar modes, α is 8.77, and with a mean phonon of 72 meV the length √(ħ/2mω) is 2.6 Å. The polaron is bound by 796 meV, and its mass is 520. The polaron's binding and mass count as no value, since so strongly coupled a carrier may well trap itself and hop, which a large polaron's model doesn't describe.", "The lowest vibration at Γ, at 22 cm⁻¹, is too near zero to tell whether the crystal would distort.", "The remaining notes are on the crystal's structure and ground state.", "Its volume ends 10% smaller and its cell's c ends 7% shorter than in the measured structure from which it began. The calculation leaves out thermal and zero-point expansion."]}, "run_times": {"this_property": ["r²SCAN+rVV10 finite-difference Γ-point phonons with their ground state (12 atoms, 64 k-points): 41 s on 16 vCPUs (AMD EPYC).", "r²SCAN DFPT permittivity and Born charges with their ground state (12 atoms, 64 k-points, further k-points of its own for the field's response): 10 s on 16 vCPUs (AMD EPYC).", "r²SCAN+rVV10 single point with band energies (12 atoms, 64 k-points, bands at 105 k-points): 5 s on 16 vCPUs (AMD EPYC).", "Together these used 15 vCPU-minutes."]}}